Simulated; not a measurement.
{"reaction": "Ga(OtBu)3 → Ga(OtBu)2 + OtBu", "what": "Loss of OtBu from tris(tert-butoxo)gallium as a radical, in the gas", "ligands": {"OtBu": "tert-butoxo"}, "about": "Each species is calculated as one uncharged molecule in vacuum, in its lowest form found, whatever its form in a real solid, liquid or vapour. Molecules are chosen to fill series, and some have never been made.", "series": ["Loss of OtBu from M(OtBu)3 as a radical, in the gas", "Loss of X from GaX3 as a radical, in the gas", "Loss of OtBu from Ga(OtBu)Z2 as a radical, in the gas"], "method": {"program": "The DFT code, in Gaussian basis sets, with all electrons and scalar relativity (X2C).", "structures": "Shapes, conformers and spins were searched with the learned potential OrbMol-v2. The lowest few of each spin were then relaxed in PBE0-D3(BJ), which also gave the harmonic vibrations. That used x2c-TZVPPall on C and H, and the energies' basis on other atoms.", "energies": "Single points on those structures, each with a search for lower electronic states, in x2c-TZVPPall (quadruple zeta from K on) with added diffuse functions, and with no counterpoise correction. Open shells are unrestricted, and so is a singlet where that lowers it. Each species has the spin that is lowest in ωB97M-V, which is the main method. ωB97M(2) is a double hybrid.", "CCSD(T)": "On restricted Hartree–Fock orbitals, in x2c-TZVPPall, plus MP2's change on going to x2c-QZVPPall with added diffuse functions. Hf to Hg instead have cc-pwCVTZ-PP and cc-pwCVQZ-PP, with core potentials. The valence is correlated, with any shells just under it, and the rest is frozen. It isn't extrapolated to a complete basis.", "thermal_terms": "An ideal gas at 1 bar, of rigid rotors with PBE0-D3(BJ)'s unscaled harmonic vibrations. The entropy of modes under about 100 cm⁻¹ is damped by Grimme's formula. Only one conformer counts, so entropies and free energies of floppy molecules are rough. All the methods share these terms, and the spin–orbit shift.", "charges_and_bond_orders": "Intrinsic charges and spin populations come from the DFT code's own form of intrinsic atomic orbitals, and bond orders are Wiberg–Mayer indices in similar orbitals.", "spin_orbit_coupling": "Only degenerate radicals' first-order lowering is counted, from their PBE0 orbitals, or for a free atom from the DFT code's built-in PBE atom."}, "check_against_measurements": "This reaction counts as unchecked, as the check had too few cases like it. On 36 measured main-group bond enthalpies (nearly all to H, halogens or alkyls, and none of them to Ga or In), ωB97M-V is off by a mean of 10 kJ/mol (3.1%), and passes the marks that were set beforehand.", "check_of_the_search": "Of 139 random reactions that were searched again, with 2.5 times the effort and other random starts, 0 of 263 species and 2 of 32 saddles came out over 4 kJ/mol lower. The largest fall in a barrier was 41 kJ/mol (13%). The reaction enthalpies moved by a mean of 0.1 kJ/mol (0.04%). That leaves out 1 whose repeat hadn't ended.", "products_less_reactants": {"enthalpy_at_298_K_kJ_per_mol": {"ωB97M-V": 381.8, "PBE0-D3(BJ)": 360.4, "r²SCAN-D4": 354.2, "ωB97M(2)": 391.6, "CCSD(T)": 399.6}, "agreement": "The 5 values agree on its sign. They span 45 kJ/mol, or 12% of ωB97M-V's.", "its_parts_kJ_per_mol": {"ωB97M-V electronic energy": 393.8, "spin–orbit shift": -0.8, "PBE0-D3(BJ) zero-point energy": -12.9, "heating to 298 K": 1.7}, "PBE0-D3(BJ)_entropy_at_298_K_J_per_mol_K": 211, "ωB97M-V_Gibbs_energy_at_1_bar_kJ_per_mol": {"298 K": 319, "500 K": 274, "700 K": 229}, "D3(BJ)_dispersion's_part_of_PBE0's_value_kJ_per_mol": 19.3}, "the_broken_bond_in_PBE0-D3(BJ)": {"ligand": "OtBu", "distances_Å": {"Ga–O": 1.768}, "bond_order": 0.86, "relaxed_force_constant_N_per_m": 371, "ligand's_intrinsic_charge_e": -0.39, "ligand's_Bader_charge_e": -0.62, "electronic_energy_to_part_the_unrelaxed_fragments_kJ_per_mol": 382, "their_relaxation_afterwards_kJ_per_mol": {"the rest": -5, "the ligand": -6}}, "ceilings_on_the_rate": {"method": "A rough ceiling, as no path was searched: the equilibrium constant, times the rate at which the two products would rejoin if every collision of hard spheres 5 Å across did so, and at most kT/h. A barrier to rejoining, a change of spin or the need to line up makes the real rate lower, perhaps by powers of ten. It's the forward rate alone, in the high-pressure limit, so a small molecule at a reactor's pressure can be far slower, and a surface far faster. The rates aren't checked against measurements, and an error of 10 kJ/mol changes one 8-fold at 300 °C. The methods share their entropies, whose error can be tenfold too, and isn't in the spread.", "200 °C": {"log10_of_the_rate_per_s": {"ωB97M-V": -21.2, "PBE0-D3(BJ)": -18.8, "r²SCAN-D4": -18.1, "ωB97M(2)": -22.3, "CCSD(T)": -23.2}, "spread_across_methods_in_powers_of_ten": 5.0, "in_ωB97M-V": {"set_by": "the products' parting", "ΔH_kJ_per_mol": 381, "log10_of_the_prefactor_of_exp(−ΔH/RT)_per_s": 20.8}}, "300 °C": {"log10_of_the_rate_per_s": {"ωB97M-V": -13.8, "PBE0-D3(BJ)": -11.9, "r²SCAN-D4": -11.3, "ωB97M(2)": -14.7, "CCSD(T)": -15.4}, "spread_across_methods_in_powers_of_ten": 4.1, "in_ωB97M-V": {"set_by": "the products' parting", "ΔH_kJ_per_mol": 380, "log10_of_the_prefactor_of_exp(−ΔH/RT)_per_s": 20.8}}, "400 °C": {"log10_of_the_rate_per_s": {"ωB97M-V": -8.6, "PBE0-D3(BJ)": -7.0, "r²SCAN-D4": -6.5, "ωB97M(2)": -9.4, "CCSD(T)": -10.0}, "spread_across_methods_in_powers_of_ten": 3.5, "in_ωB97M-V": {"set_by": "the products' parting", "ΔH_kJ_per_mol": 378, "log10_of_the_prefactor_of_exp(−ΔH/RT)_per_s": 20.7}}}, "species": [{"species": "Ga(OtBu)3", "name": "tris(tert-butoxo)gallium", "formula": "C12H27GaO3", "spin": "singlet", "starts_relaxed": {"by the learned potential": 48, "by DFT, until clearly higher": 1}, "in_PBE0-D3(BJ)": {"bonds_to_the_centre": [{"ligand": "OtBu", "count": 3, "distances_Å": {"Ga–O": 1.768}, "bond_order": 0.86, "relaxed_force_constant_N_per_m": 371, "ligand's_intrinsic_charge_e": -0.39}], "angles_degrees": {"O–Ga–O": [120]}, "centre's_charge_e": {"intrinsic": 1.17, "Bader": 1.86}, "dipole_moment_D": 0.02, "highest_filled_level_eV": -7.66, "orbital_gap_eV": 7.11, "zero_point_energy_kJ_per_mol": 991.3, "entropy_at_298_K_J_per_mol_K": 621, "strongest_harmonic_infrared_bands_[cm⁻¹,km/mol]": [[994, 539], [1217, 428], [1390, 130], [3124, 116], [3135, 246]], "atoms_Å": "Ga 0.000 0.000 0.000; C 1.385 2.645 -1.368; C 1.272 1.339 -2.142; C 0.012 1.332 -2.997; C 2.503 1.123 -3.006; O 1.245 0.238 -1.232; H 2.273 2.629 -0.734; H 0.503 2.796 -0.740; H 1.464 3.497 -2.047; H -0.079 0.380 -3.522; H 0.039 2.132 -3.739; H -0.874 1.480 -2.374; H 2.609 1.924 -3.741; H 3.400 1.101 -2.385; H 2.429 0.172 -3.536; C -1.796 1.069 2.535; C -2.369 1.060 1.125; C -3.250 2.279 0.900; C -3.155 -0.219 0.875; O -1.312 1.173 0.171; H -2.593 1.041 3.281; H -1.208 1.974 2.695; H -1.156 0.197 2.693; H -2.673 3.193 1.053; H -4.095 2.281 1.591; H -3.634 2.282 -0.121; H -4.005 -0.296 1.556; H -2.520 -1.095 1.028; H -3.534 -0.231 -0.149; C 0.732 -3.416 2.089; C 1.083 -2.414 1.000; C 1.063 -3.084 -0.367; C 2.444 -1.789 1.269; O 0.068 -1.412 1.063; H 1.460 -4.229 2.118; H 0.720 -2.924 3.063; H -0.257 -3.840 1.906; H 0.073 -3.501 -0.565; H 1.793 -3.894 -0.416; H 1.307 -2.361 -1.150; H 3.228 -2.549 1.283; H 2.692 -1.063 0.491; H 2.439 -1.284 2.237"}}, {"species": "Ga(OtBu)2", "name": "bis(tert-butoxo)gallium", "formula": "C8H18GaO2", "spin": "doublet", "⟨S²⟩_in_ωB97M-V": 0.755, "starts_relaxed": {"by the learned potential": 32, "by DFT, until clearly higher": 2}, "in_PBE0-D3(BJ)": {"bonds_to_the_centre": [{"ligand": "OtBu", "count": 2, "distances_Å": {"Ga–O": 1.795}, "bond_order": 0.93, "relaxed_force_constant_N_per_m": 302, "ligand's_intrinsic_charge_e": -0.36}], "angles_degrees": {"O–Ga–O": [110]}, "centre's_charge_e": {"intrinsic": 0.72, "Bader": 1.19}, "centre's_intrinsic_spin_population": 0.65, "dipole_moment_D": 1.83, "highest_filled_level_eV": -5.93, "orbital_gap_eV": 2.97, "zero_point_energy_kJ_per_mol": 657.2, "entropy_at_298_K_J_per_mol_K": 509, "strongest_harmonic_infrared_bands_[cm⁻¹,km/mol]": [[985, 253], [1216, 311], [1385, 93], [3111, 154], [3135, 126]], "atoms_Å": "Ga 0.000 0.000 0.000; C -0.405 1.252 3.889; C 0.061 0.227 2.863; C 1.570 0.039 2.956; C -0.655 -1.100 3.085; O -0.287 0.764 1.599; H 0.090 2.208 3.714; H -0.175 0.919 4.903; H -1.482 1.403 3.806; H 2.078 0.983 2.756; H 1.907 -0.699 2.222; H 1.866 -0.312 3.947; H -0.321 -1.840 2.352; H -0.452 -1.498 4.082; H -1.733 -0.967 2.977; C -1.197 2.048 -3.351; C -0.576 0.824 -2.691; C -1.395 -0.419 -3.015; C 0.863 0.649 -3.159; O -0.611 1.079 -1.298; H -1.214 1.938 -4.437; H -2.219 2.187 -2.997; H -0.623 2.941 -3.098; H -2.414 -0.305 -2.642; H -1.437 -0.597 -4.092; H -0.951 -1.301 -2.545; H 1.312 -0.231 -2.689; H 1.455 1.525 -2.887; H 0.916 0.517 -4.241"}}, {"species": "OtBu", "name": "tert-butoxyl radical", "formula": "C4H9O", "smiles": "CC(C)(C)[O]", "spin": "doublet", "⟨S²⟩_in_ωB97M-V": 0.754}], "run_times": ["search over shapes, conformers and spins, with the learned potential OrbMol-v2, 3 runs (14 to 43 atoms): 17 to 667 s each on 4 vCPUs (AMD EPYC, Intel Xeon).", "PBE0-D3(BJ) relaxations and vibrations, in the DFT code, 2 runs (29 to 43 atoms): 352 to 432 s each on 16 vCPUs (AMD EPYC).", "single points in four functionals, with PBE0's charges and bond orders, in the DFT code, 2 runs (29 to 43 atoms): 130 to 299 s each on 16 vCPUs (AMD EPYC).", "PBE0-D3(BJ) relaxations and vibrations, in the DFT code (14 atoms): 50 s on 4 vCPUs (AMD EPYC).", "single points in four functionals, with PBE0's charges and bond orders, in the DFT code (14 atoms): 85 s on 4 vCPUs (AMD EPYC).", "CCSD(T) in a triple-zeta basis, and MP2 in a quadruple-zeta one, in the DFT code, 2 runs (29 to 43 atoms): 84 to 164 s each on one H200.", "CCSD(T) in a triple-zeta basis, and MP2 in a quadruple-zeta one, in the DFT code (14 atoms): 158 s on 16 vCPUs (AMD EPYC).", "PBE0-D3(BJ) single points of the two unrelaxed fragments, in the DFT code (29 atoms): 17 s on 16 vCPUs (AMD EPYC)."]}